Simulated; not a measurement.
{"subject": "Segregation of Cl to the coincidence interface of Ru(0001) with N-terminated WC-type TaN(0001)", "series": ["Guests at the coincidence interface of Ru(0001) with N-terminated WC-type TaN(0001), in which the guest changes", "Cl at the interfaces of Ru (hcp), in which the other material or the faces that meet changes"], "method": "Plane-wave PAW r²SCAN, at a cutoff of 510 eV, with no spin–orbit coupling, zero-point energy or entropy. The periodic cell has 187 sites and one guest for every 1.01 nm² of the interface, 10.8 Å from its images. Its size is fixed, and its second interface, whose atoms are held, is 12.3 Å away across the Ru. The learned potential PET-MAD proposed forms at the interface from 72 starts. r²SCAN relaxed 7 of those forms, mostly the likeliest to be lowest. The perfect crystal, in a cell of 96 sites, was searched likewise. The starts had the guest both on sites and in holes, and an atom that it replaces goes to the perfect crystal. A guest beside a vacancy wasn't tried, and a large one may lie lower there. Nor was it tried on the sites of the TaN or inside that, where it may lie lower. Relaxations ran to 0.015 eV/Å, looser than the program's default, on 4 k-points with a Gaussian smearing of 0.25 eV. Each energy is a single point on 25 k-points, at a smearing of 0.15 eV, with a search for lower electronic states, extrapolated to no smearing. In those the program solves a few k-points and interpolates to the rest, which isn't its default, and the search's trials take a coarser mesh. The other cells' meshes are about as dense. The other methods are such single points on r²SCAN's lowest structures, scaled to their own volume of Ru: PBEsol (480 eV, lengths × 0.9954) and RPBE (480 eV, lengths × 1.0116). Neighbours are an element's atoms up to 1.25 times as far as its nearest. A segregation energy is a form's energy less that of the guest's lowest form in the perfect crystal, so a negative one means that the interface binds it. Whether the guest would dissolve or precipitate isn't tested.", "known_errors": "In our tests on 6 cases at interfaces, twice the area moved the lowest segregation energy by 0.04 eV on average (8% of the mean size, and at most 0.11 eV), and the change in the work of separation by 0.07 eV on average (8% of the mean size, and at most 0.18 eV). Harder searches on other potentials found a form over 0.05 eV lower, in the bulk or at the interface, in none of 20 random cases, and on the faces in 4 of 20. None of those tests had a compound wire or SiO2. ", "lab_check": "Too few measurements could be compared to pass or fail our segregation energies at interfaces. Against the only one, a loosely measured enthalpy at Al's interface with Al₂O₃, r²SCAN bound the guest too weakly, by 57% of the measured size.", "clean_interface": {"method": "r²SCAN", "surface_cells_of_wire_and_partner": [16, 13], "angle_between_their_shortest_lattice_vectors_deg": 13.9, "wire_strain_percent": 0, "partner_principal_strains_percent": [2.2, 2.2], "wire_thickness_A": 12.3, "partner_thickness_A": 10.0, "wire_atoms_in_a_full_layer": 16, "wire_atoms_added_at_the_interface": 0, "wires_outer_layers": [{"atoms": 16, "spacing_from_the_partners_first_layer_A": 1.81}], "pairs_across_the_interface": {"Ru-N": {"shortest_A": 1.97, "within_2.6_A": {"pairs_per_nm2": 18.7, "mean_A": 2.11}}, "Ru-Ta": {"shortest_A": 2.98, "within_3.79_A": {"pairs_per_nm2": 35.5, "mean_A": 3.43}}}, "work_of_separation_J_m2": 3.05, "work_of_parting_one_layer_within_the_wire_J_m2": 5.81, "found_by": "learned potentials' searches over translations and the number of the wire's atoms, with the lowest forms relaxed in r²SCAN. The orientation and termination were chosen, and the interface was kept sharp."}, "in_the_perfect_crystal": [{"form": "in place of Ru", "r²SCAN": {"site_without_the_guest": {"neighbours": "12 Ru at a mean 2.67 Å", "Voronoi_volume_A3": 13.5}, "guest_off_that_site_A": 0.53, "guest_to_neighbours_A": {"Ru": [2.31, 2.31, 2.31, 2.82, 2.82, 2.82, 2.82, 2.83, 2.83]}, "guest_Voronoi_volume_A3": 14.2, "largest_move_of_the_host_A": 0.08, "guest_Bader_charge_e": -0.48}}], "at_the_interface": [{"form": "in place of Ru, 0.9 Å from the plane", "such_places_per_nm2": 2.96, "r²SCAN": {"site_without_the_guest": {"neighbours": "1 N at a mean 2.17 Å and 9 Ru at a mean 2.65 Å", "Voronoi_volume_A3": 12.7}, "guest_off_that_site_A": 0.45, "guest_to_neighbours_A": {"Ru": [2.29, 2.31, 2.34, 2.71, 2.84, 2.85, 2.85], "N": [2.73, 2.95, 2.95]}, "guest_Voronoi_volume_A3": 13.6, "largest_move_of_the_host_A": 0.25, "guest_Bader_charge_e": -0.45, "segregation_energy_eV": -2.3}}, {"form": "in place of Ru, 0.9 Å from the plane", "such_places_per_nm2": 2.96, "r²SCAN": {"site_without_the_guest": {"neighbours": "1 N at a mean 2.12 Å and 9 Ru at a mean 2.69 Å", "Voronoi_volume_A3": 12.8}, "guest_off_that_site_A": 0.51, "guest_to_neighbours_A": {"Ru": [2.3, 2.31, 2.32, 2.75, 2.84, 2.86], "N": [2.71, 2.92, 2.95]}, "guest_Voronoi_volume_A3": 13.7, "largest_move_of_the_host_A": 0.2, "guest_Bader_charge_e": -0.45, "segregation_energy_eV": -2.29}}, {"form": "in place of Ru, 0.8 Å from the plane (the tightest site)", "such_places_per_nm2": 2.96, "r²SCAN": {"site_without_the_guest": {"neighbours": "2 N at a mean 2.23 Å, 9 Ru at a mean 2.69 Å and 3 Ta at a mean 3.49 Å", "Voronoi_volume_A3": 12.6}, "guest_off_that_site_A": 0.55, "guest_to_neighbours_A": {"Ru": [2.29, 2.31, 2.32, 2.77, 2.78, 2.83], "N": [2.73, 2.78, 3.36]}, "guest_Voronoi_volume_A3": 13.7, "largest_move_of_the_host_A": 0.19, "guest_Bader_charge_e": -0.45, "segregation_energy_eV": -1.93}}, {"form": "in place of Ru, 0.9 Å from the plane", "such_places_per_nm2": 2.96, "r²SCAN": {"site_without_the_guest": {"neighbours": "1 N at a mean 1.99 Å and 9 Ru at a mean 2.66 Å", "Voronoi_volume_A3": 12.8}, "guest_off_that_site_A": 0.52, "guest_to_neighbours_A": {"Ru": [2.28, 2.33, 2.37, 2.59, 2.71], "N": [2.57, 3.0]}, "guest_Voronoi_volume_A3": 13.6, "largest_move_of_the_host_A": 0.31, "guest_Bader_charge_e": -0.45, "segregation_energy_eV": -1.52}}, {"form": "in place of Ru, 0.9 Å from the plane", "such_places_per_nm2": 2.96, "r²SCAN": {"site_without_the_guest": {"neighbours": "1 N at a mean 2.00 Å and 9 Ru at a mean 2.66 Å", "Voronoi_volume_A3": 12.8}, "guest_off_that_site_A": 0.47, "guest_to_neighbours_A": {"Ru": [2.29, 2.34, 2.38, 2.71, 2.74, 2.85], "N": [2.54, 3.02]}, "guest_Voronoi_volume_A3": 13.7, "largest_move_of_the_host_A": 0.25, "guest_Bader_charge_e": -0.45, "segregation_energy_eV": -1.38}}, {"form": "in place of Ru, 1.0 Å from the plane", "such_places_per_nm2": 0.99, "r²SCAN": {"site_without_the_guest": {"neighbours": "1 N at a mean 1.97 Å and 9 Ru at a mean 2.65 Å", "Voronoi_volume_A3": 12.6}, "guest_to_neighbours_A": {"N": [2.37], "Ru": [2.38, 2.38, 2.39, 2.8, 2.8, 2.8, 2.81, 2.81, 2.81]}, "guest_Voronoi_volume_A3": 13.6, "largest_move_of_the_host_A": 0.11, "guest_Bader_charge_e": -0.44, "segregation_energy_eV": -0.74}}, {"form": "in place of Ru, 2.3 Å from the plane (the roomiest site)", "such_places_per_nm2": 2.96, "r²SCAN": {"site_without_the_guest": {"neighbours": "12 Ru at a mean 2.67 Å", "Voronoi_volume_A3": 13.5}, "guest_off_that_site_A": 0.64, "guest_to_neighbours_A": {"Ru": [2.29, 2.3, 2.3, 2.75, 2.78, 2.8]}, "guest_Voronoi_volume_A3": 14.2, "largest_move_of_the_host_A": 0.15, "guest_Bader_charge_e": -0.47, "segregation_energy_eV": -0.16}}], "lowest_form": {"segregation_energy_eV": {"r²SCAN": -2.3, "PBEsol": -2.2, "RPBE": -2.18}, "agreement": "The methods agree on the sign. In r²SCAN, PBEsol and RPBE the interface binds the guest. They span 0.12 eV, or 5% of the largest."}, "cohesion": {"method": "The cell is parted between its two materials by 13 Å of vacuum, with a dipole correction, and relaxed. The change in the work of separation is the guest's energy on the faces less that in its lowest form at the interface (Rice and Wang's measure), so a positive one strengthens it and a negative one embrittles it. This is ideal brittle parting, with no plasticity, and it matters only as far as the guest gathers there. r²SCAN relaxed 6 forms on the faces, all but one from the potential. The two materials stay joined at the cell's second interface.", "lab_check": "This sort missed its lab check, of the sign of a guest's effect on adhesion. With the guest in the lowest form that counted on either face, r²SCAN (in some cases r²SCAN+rVV10) had the right sign in 12 of 13 cases where it lowers a measured adhesion, and in 6 of 11 where it raises one (3 of 11 before we found values on oxides' faces unsound, and stopped counting them). With the guest kept on the wire's face those were 9 of 13 and 9 of 11. Most of the measurements are loose, and a bare face can be far more reactive than a real one.", "doubts": ["Some of these results are doubtful; see the notes after them."], "with_the_guest_on_the_face_of_the_wire": {"form": "added, 1.9 Å beyond the outermost plane of the face of Ru", "r²SCAN": {"guest_to_neighbours_A": {"Ru": [2.48, 2.49, 2.49]}, "largest_move_of_the_host_A": 0.04, "guest_Bader_charge_e": -0.49, "change_in_work_function_eV": -0.05, "segregation_energy_eV": -6.35}, "change_in_work_of_separation_eV_per_guest": {"r²SCAN": -4.05, "PBEsol": -3.91, "RPBE": -3.86}, "at_this_coverage": {"r²SCAN": {"J_m2": -0.64, "percent_of_the_clean_work": -21.0}}, "agreement": "The methods agree on the sign. In r²SCAN, PBEsol and RPBE it lowers the work of this parting, which isn't the easiest. They span 0.19 eV, or 5% of the largest."}, "with_the_guest_on_the_face_of_the_other_material": {"form": "added, on an atom of Ta that has come out through the N layer of the face of TaN", "r²SCAN": {"guest_to_neighbours_A": {"Ta": [2.28]}, "largest_move_of_the_host_A": 0.08, "guest_Bader_charge_e": -0.56, "change_in_work_function_eV": 1.22, "segregation_energy_eV": -7.51}, "change_in_work_of_separation_eV_per_guest": {"r²SCAN": -5.21, "PBEsol": -4.81, "RPBE": -5.18}, "at_this_coverage": {"r²SCAN": {"J_m2": -0.82, "percent_of_the_clean_work": -27.0}}, "agreement": "The methods agree on the sign. In r²SCAN, PBEsol and RPBE it lowers the work of separation of the interface. They span 0.40 eV, or 8% of the largest."}, "notes_on_the_results": {"doubts": ["Relaxed again without the guest, the host of the form on the TaN ends in another form, 0.57 eV below the clean parted cell in r²SCAN. The guest's energies there count from that host. If it takes that form only once the guest has gone, they're too high by as much.", "So its faces are metastable, and the value of a guest that disturbs them is unsure by up to about 0.5 eV."]}}, "structure": {"about": "The lowest form at the interface, relaxed in r²SCAN, in Å, from the guest outwards. The interface is normal to z.", "cell": [[10.817, 0.0, 0.0], [-5.409, 9.368, 0.0], [-5.409, 3.123, 22.328]], "atoms": "Cl 0.00 0.00 0.00; Ru 1.40 -0.75 -1.65; Ru -1.46 -0.75 -1.62; Ru -0.03 1.70 -1.61; Ru 1.27 -2.35 0.45; N -1.50 0.46 2.24; Ru 2.79 0.06 0.50; Ru -2.78 0.16 0.58; Ru 1.45 2.40 0.48; Ru -1.49 -2.40 0.45; Ru -1.39 2.53 0.51; N 1.54 1.21 2.20; N 0.69 -1.75 2.27; Ru -0.03 -3.06 -1.67; Ru 2.67 1.63 -1.64; Ru -2.73 1.61 -1.63; Ru -0.05 0.07 -3.74; Ta -0.97 -1.19 3.42; Ta -0.15 1.65 3.38; Ta 1.93 -0.50 3.40; N -2.19 -2.41 2.29; N -0.58 3.36 2.21; N 3.58 -0.99 2.19; Ru 2.69 -3.06 -1.68; Ru 4.03 -0.72 -1.64; Ru -2.74 -3.06 -1.66; Ru -4.08 -0.72 -1.64; Ru 1.31 3.97 -1.65; Ru -1.38 3.97 -1.62; Ru 3.99 -2.25 0.46; Ru 1.31 -2.28 -3.79; Ru 2.67 0.07 -3.78; Ru -1.41 -2.28 -3.78; Ru -0.05 -4.62 0.36; Ru 1.31 2.41 -3.76; Ru -2.76 0.07 -3.77; Ru -1.41 2.42 -3.75; Ru -4.08 -2.32 0.45; Ta -3.07 0.92 3.46; Ru -4.02 2.47 0.39; Ru -0.01 4.73 0.49; N -4.31 -0.25 2.20; Ta 1.13 -3.38 3.44; N -3.53 2.61 2.32; Ta 2.74 2.39 3.45; N -1.38 0.45 4.92; N 0.72 -1.69 4.91; N 2.37 4.10 2.29; N 1.52 1.18 4.90; Ru 2.65 -4.53 0.38; N 2.77 -3.92 2.29; Ru -5.37 0.09 0.42; Ta -3.90 -1.95 3.42; Ta -2.22 3.79 3.45; Ta -1.81 -4.09 3.44; Ta 0.68 4.55 3.43; N -2.22 -2.42 4.91; Ta 4.02 -2.67 3.42; Ru -5.44 1.62 -1.68; Ru -4.10 3.97 -1.69; N -0.55 3.33 4.90; Ru 4.01 -2.27 -3.80; Ru -0.05 -4.61 -3.81; Ru 4.01 2.41 -3.79; Ru -4.10 2.42 -3.79; Ru 1.28 -0.70 -5.91; Ru -0.07 1.63 -5.89; Ru -1.42 -0.71 -5.91; N 3.62 -0.98 4.89; Ru 5.37 -3.05 -1.63; Ta -0.95 -1.23 6.31; N -4.30 -0.28 4.90; Ru 2.65 -4.61 -3.79; Ta -0.12 1.65 6.32; Ru 5.36 0.07 -3.78; N -3.46 2.60 4.93; Ta 1.96 -0.51 6.31; Ru 2.63 1.64 -5.92; Ru -0.07 -3.04 -5.95; Ru -2.76 1.63 -5.92; N 5.67 -3.16 2.13; N 2.79 -3.87 4.92; Ta -5.98 0.20 3.41; Ta -5.15 3.09 3.43; Ta -3.03 0.92 6.32; N -6.43 1.94 2.31; Ru -6.70 2.36 0.38; Ru 3.99 -0.70 -5.92; Ru 2.63 -3.04 -5.94; Ta 1.13 -3.39 6.31; Ta 2.78 2.37 6.32; Ta -3.87 -1.95 6.31; N -5.54 4.79 2.34; Ta -2.20 3.81 6.32; Ta 0.70 4.53 6.31; N -1.35 0.45 7.74; N 0.73 -1.70 7.71; Ta 4.04 -2.67 6.31; N 1.54 1.18 7.73; Ru 5.35 -4.60 -3.78; Ru -0.09 0.08 -8.02; Ru 6.71 -2.27 -3.79; Ru -6.79 3.97 -1.70; N 5.69 -3.15 4.88; Ru 1.29 -5.39 -5.96; Ru 5.35 1.63 -5.94; N -6.38 1.89 4.92; N -2.20 -2.43 7.71; N -0.54 3.32 7.74; Ru 2.63 0.08 -8.04; Ru 1.27 2.42 -8.02; Ru 1.26 -2.26 -8.07; Ru -1.43 2.43 -8.02; Ru -1.46 -2.27 -8.07; Ru -2.80 0.07 -8.04; Ru 5.33 -3.05 -5.93; N 3.63 -0.99 7.73; Ta -5.95 0.21 6.31; Ta -5.12 3.09 6.31; N -5.54 4.78 4.93; N -3.44 2.59 7.71; N -4.27 -0.28 7.73; Ru 3.99 -5.39 -5.92; Ru 6.70 -0.71 -5.92; Ru 3.97 -2.25 -8.07; Ru -0.09 -4.60 -8.09; Ru 3.99 2.41 -8.07; Ta -0.91 -1.23 9.21; Ta -0.10 1.64 9.24; Ru -8.14 4.66 0.38; Ru -4.14 2.42 -8.07; Ta 1.99 -0.50 9.20; Ru 2.61 -4.58 -8.07; Ru 5.34 0.07 -8.07; Ta -3.00 0.91 9.20; N -2.61 5.49 7.71; Ru 8.06 -4.61 -3.79; N 5.70 -3.15 7.73; Ta -3.85 -1.96 9.20; N -6.36 1.88 7.71; Ta -2.18 3.78 9.21; Ru -0.10 1.65 -10.06; Ru 1.31 -0.64 -10.09; Ru -1.39 -0.75 -10.10; Ta 0.71 4.53 9.20; Ta 4.06 -2.67 9.20; Ru 6.69 -5.40 -5.92; Ru 8.03 -3.05 -5.94; N 0.77 -1.76 10.33; N -1.38 0.39 10.45; Ru 2.62 1.72 -10.10; Ru -2.78 1.57 -10.09; Ru -0.07 -3.04 -10.15; N -8.47 4.07 4.92; N -5.52 4.77 7.70; N 1.62 1.16 10.45; Ru 5.32 -4.59 -8.04; Ru 6.67 -2.27 -8.08; N -2.16 -2.45 10.34; Ru 3.98 -0.59 -10.14; Ta -7.20 5.26 6.31; Ru 2.56 -2.99 -10.21; Ta -5.92 0.20 9.20; Ta -5.11 3.07 9.18; N -0.54 3.38 10.45; N 3.65 -0.98 10.44; N -3.48 2.59 10.33; N -4.25 -0.29 10.44; Ru 1.24 -5.40 -10.15; Ru 5.37 1.66 -10.21; Ta -4.24 5.96 9.18; Ru 5.21 -3.07 -10.14; N -2.61 5.47 10.34; N -5.11 -3.17 10.44; Ru 3.88 -5.41 -10.10; N -8.45 4.06 7.71; Ru 6.74 -0.77 -10.14; N -6.35 1.91 10.34; Ru 8.03 -4.61 -8.07; Ru 9.40 -5.39 -5.96; Ta -8.03 2.38 9.21; N -5.51 4.77 10.29; Ta -7.18 5.27 9.18; Ru 6.58 -5.36 -10.09; Ru 8.00 -3.10 -10.21; N -8.41 4.10 10.33; Ru 9.35 -5.36 -10.15"}, "run_times": ["relaxations with the learned potential PET-MAD, which propose the guest's sites, 3 runs (96 to 187 atoms): 72 to 449 s each on 16 vCPUs (AMD EPYC, Intel Xeon).", "r²SCAN relaxation, 4 runs (96 to 97 atoms): 80 to 389 s each on 8 vCPUs (AMD EPYC, Intel Xeon).", "r²SCAN single point, with a search for lower electronic states, in the DFT code, 2 runs (96 atoms): 664 to 1,435 s each on 8 vCPUs (AMD EPYC, Intel Xeon).", "PBEsol stresses of the perfect crystal, for its lattice, in the DFT code (2 atoms): 13 s on 16 vCPUs (AMD EPYC).", "PBEsol single point, with a search for lower electronic states, in the DFT code, 2 runs (96 atoms): 462 to 578 s each on 8 vCPUs (AMD EPYC).", "RPBE stresses of the perfect crystal, for its lattice, in the DFT code (2 atoms): 13 s on 16 vCPUs (AMD EPYC).", "RPBE single point, with a search for lower electronic states, in the DFT code, 2 runs (96 atoms): 418 to 588 s each on 8 vCPUs (AMD EPYC).", "r²SCAN relaxation, 12 runs (187 to 188 atoms): 309 to 1,820 s each on 16 vCPUs (AMD EPYC, AMD EPYC 9755, Intel Xeon).", "r²SCAN single point, with a search for lower electronic states, in the DFT code, in which at least one calculation stopped for want of memory, 2 runs (187 atoms): 99 to 2,341 s each on 16 vCPUs (AMD EPYC).", "r²SCAN single point, with a search for lower electronic states, in the DFT code, 2 runs (187 atoms): 135 to 385 s each on one H200.", "r²SCAN single point, with a search for lower electronic states, in the DFT code, 6 runs (187 atoms): 1,574 to 2,994 s each on 16 vCPUs (AMD EPYC, AMD EPYC 9755, Intel Xeon, Intel Xeon 6975P-C).", "r²SCAN single point, with a search for lower electronic states, in the DFT code, 5 runs (187 to 188 atoms): 164 to 364 s each on one H100.", "PBEsol single point, with a search for lower electronic states, in the DFT code, 5 runs (187 to 188 atoms): 50 to 106 s each on one H100.", "PBEsol single point, with a search for lower electronic states, in the DFT code, 2 runs (187 atoms): 44 to 80 s each on one H200.", "RPBE single point, with a search for lower electronic states, in the DFT code, 5 runs (187 to 188 atoms): 54 to 84 s each on one H100.", "RPBE single point, with a search for lower electronic states, in the DFT code, 2 runs (187 atoms): 51 to 85 s each on one H200.", "r²SCAN relaxation (187 atoms): 21 s on one H200.", "r²SCAN relaxation, 5 runs (187 to 188 atoms): 22 to 41 s each on one H100."]}